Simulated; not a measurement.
{"formula": "Sr2SnSe3", "space_group": "Immm", "property": "dielectric response", "method": {"name": "r²SCAN perturbation theory for the field, and r²SCAN+rVV10 finite displacements for the vibrations, at 0 K", "program": "dft", "known_error": "In our tests against measurements, in r²SCAN, electronic permittivities of main-group and closed-shell compounds were typically 4% too high (65 crystals)."}, "notes": ["The indices and the reflectance, at normal incidence, hold well below the gap and above the vibrations, and the polarisability is by Clausius and Mossotti's relation. A single permittivity is a mean over directions, and the single index and the reflectance follow from the mean electronic permittivity. The principal indices are listed lowest first, and the birefringence is their spread.", "Tensors have x along a and y in the plane of a and b, and a Born tensor is that of the atom at its site's listed position, with a row for each direction of the field. An element's sites are numbered in the structure's order.", "The listed frequencies are harmonic, at Γ and transverse, with each degenerate set given once, and a negative one is imaginary. Stability away from Γ wasn't calculated.", "The values leave out spin–orbit coupling.", "The remaining notes are on the crystal's structure and ground state.", "The gap in r²SCAN+rVV10 is typically 20 to 30% too narrow, by our tests."], "values": {"static_permittivity": null, "electronic_permittivity": 8.28, "ionic_permittivity": null, "refractive_index": 2.88, "principal_refractive_indices": [2.565, 2.675, 3.331], "birefringence": 0.766, "reflectance_below_the_gap": 0.234, "electronic_polarisability_Å3_per_formula_unit": 29.9, "static_permittivity_tensor": null, "electronic_permittivity_tensor": [[7.16, 0, 0], [0, 11.1, 0], [0, 0, 6.58]], "born_charges_e": [{"site": "Sr", "mean": 2.3, "tensor": [[2.22, 0, 0], [0, 2.11, 0], [0, 0, 2.57]]}, {"site": "Sn", "mean": 4.44, "tensor": [[4.54, 0, 0], [0, 5.54, 0], [0, 0, 3.24]]}, {"site": "Se1", "mean": -3.44, "tensor": [[-2.19, 0, 0], [0, -5.87, 0], [0, 0, -2.27]]}, {"site": "Se2", "mean": -2.8, "tensor": [[-3.39, 0, 0], [0, -1.94, 0], [0, 0, -3.06]]}], "infrared_active_frequencies_cm-1": [-80, 24, 74, 100, 100, 116, 148, 155, 159], "permittivity_that_each_adds": null, "other_optical_frequencies_cm-1": [87, 95, 124, 128, 147, 164], "highest_polar_longitudinal_frequency_cm-1": 199}, "structure": {"cell": {"a": 4.367, "b": 6.161, "c": 13.13}, "sites": [["Sr", "4i", 0, 0, 0.3341], ["Sn", "2a", 0, 0, 0], ["Se", "2d", 0.5, 0, 0.5], ["Se", "4j", 0.5, 0, 0.1638]], "relaxed_in": "r²SCAN+rVV10", "starting_structure": "a calculated one from the Alexandria database"}, "ground_state": {"method": "r²SCAN+rVV10", "program": "dft", "energy_above_hull_meV_per_atom": 38, "magnetic_order": "none"}, "notes_on_the_results": {"notes": ["The static permittivity is too unsure to count as a result. A vibration at Γ is imaginary, at 80i cm⁻¹, so in r²SCAN+rVV10 the crystal would distort, unless zero-point motion or heat holds it. The ions' response holds only at a minimum. Moving the atoms along the vibration at 80i cm⁻¹ would lower the space group to Imm2. From the electrons and the real vibrations alone, the static permittivity would be 141 along a, 13.7 along b and 18.4 along c, with a mean of 57.6. That leaves out a polar vibration that came out imaginary or at zero, so a real crystal's value may be far higher for a field along that vibration's dipole.", "The lowest optical vibration's kinetic energy is 65% Se and 35% Sn, and the highest one's 53% Se and 47% Sr.", "By site, the lowest vibration's kinetic energy is 65% Se1 and 35% Sn.", "The structure's symmetry forbids piezoelectricity."]}, "run_times": {"this_property": ["r²SCAN+rVV10 finite-difference Γ-point phonons with their ground state (6 atoms, 72 k-points): 17 s on 16 vCPUs (AMD EPYC).", "r²SCAN DFPT permittivity and Born charges with their ground state (6 atoms, 72 k-points, 243-point k-mesh for the density and further k-points of its own for the field's response): 3.2 min on 4 vCPUs (AMD EPYC).", "Together these used 17 vCPU-minutes."]}}